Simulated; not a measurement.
{"reaction": "[Ru(H₂O)₆]²⁺ + C₃H₄N₂ ⇌ [Ru(C₃H₄N₂)(H₂O)₅]²⁺ + H₂O", "what": "Binding of C₃H₄N₂, to give Ru(II) with 1 × imidazole, at a net charge of +2", "ligand": {"name": "imidazole", "as_a_neutral_molecule": "C₃H₄N₂", "SMILES_without_its_movable_protons,_and_with_its_donors_numbered": "c1c[n-:1]c[n:2]1"}, "about": "An equilibrium in water at 25 °C and infinite dilution, of the sort that decides what wet etches, cleans and polishes dissolve and keep in solution. A complex here has one central atom, and is given in its lowest form found, with whatever number of bound waters that has. Ions and ligands are crossed to fill series, so many of these species would really precipitate, polymerise or react further, or form too slowly to be seen, and none of that is considered.", "series": ["Binding of C₃H₄N₂, to give M(II) with 1 × imidazole, at a net charge of +2", "Binding of L, with a charge of 0, to give Ru(II) with 1 × L, at a net charge of +2", "Binding of C₃H₄N₂, to give Ru(II) with n × imidazole, at a net charge of +2"], "method": {"solvent": "There are two models of the water, both inside a continuum. The fuller one gives each solute 12 explicit outer waters, beyond any that are bound to its centre. The other has no outer waters. The continuum has no hydrogen bonds, and hydrates small or highly charged ions too weakly, so without outer waters a reaction that neutralises charge is often too favourable by many powers of ten.", "structures": "The learned potential OrbMol-v2, with a cheap continuum and corrections from DFT, searched the number of bound waters, the donors, the protons' places, the shape and the conformation. The lowest forms were then relaxed in B3LYP-D4 by PySCF, in C-PCM water with SMD's radii, with def2-SVP on H to F, def2-TZVP on heavier atoms (less the main groups' f functions), and diffuse functions on N, chalcogens and halogens. They were ranked by their free energy in ωB97M-V, the main method, less 8 kJ/mol for each bound water, which is our estimate of its gain from outer waters. The lowest was given outer waters, as were any close second and any likely form with one or two more bound waters, which may last only among outer ones. The lowest of those was then taken, by that method and the potential's vibrations, or by DFT's own where those were in doubt. It's used in every method. The model with no outer waters uses the form from which that cluster was begun, which needn't be its own lowest. Except under its clusters, a species is described below as it is with no outer waters.", "outer_waters": "The learned potential searched about 250 arrangements of the outer waters on that form, and B3LYP-D4 relaxed the whole of the likeliest cluster in which the solute keeps its protons and ligands. Its vibrations are from one-sided differences of DFT's forces, less the potential's estimate of their anharmonic error. A solute X has the chemical potential of X(H₂O)₁₂, less that of (H₂O)₁₂ at a twelfth of the liquid's concentration. One minimum so stands for the liquid's many arrangements. Bound waters may come off as it relaxes, which leaves more than 12 outer ones, and those further ones are subtracted at water's own chemical potential. The solute's conformation isn't searched again among the waters, so it may keep an inner hydrogen bond that they would really open. A free ligand, or an ion with only water's ligands, usually has the mean of two or three independent searches. Any CCSD(T) value with outer waters is ωB97M-V's, plus what CCSD(T) changes in the reaction without them, in which each proton is for this counted as H₃O⁺ less H₂O. There is none if a species has another form among the waters.", "free_energies": "All methods share the terms for nuclear motion: a rigid rotor with B3LYP-D4's unscaled harmonic vibrations, from differences of its forces, with Grimme's free-rotor entropy for modes under about 100 cm⁻¹. Small imaginary wavenumbers, which waters' nearly free turns often give, count as real. The terms include the spin's multiplicity and the symmetry number, which for a complex and its clusters is that of its donors on the nearest ideal polyhedron, halved if it's chiral and its ligand isn't. A linear complex has the whole molecule's, if that is larger. Other forms, conformers and orbital degeneracy aren't counted. Solutes are at 1 mol/L, and water is the pure liquid.", "energies": "Final energies are single points by PySCF, in the def2-TZVPD basis with density fitting, in SMD's continuum of water at 25 °C, with SMD18's radii for Br and I and at least 2 Å for each metal. Elements past Kr have def2's scalar-relativistic core potentials, and there is no other relativity, no spin–orbit coupling and no counterpoise correction. The second continuum is C-PCM, with 1.2 times the van der Waals radii (1.32 Å for H, and at least 2.4 Å for metals) and no surface tensions. The values in a vacuum are on the same structures. There most ions with two or more negative charges don't bind their last electrons, which only the basis holds in. CCSD(T) is a composite estimate of its basis limit in a vacuum, with ωB97M-V's solvation energy added: Hartree–Fock in quadruple zeta, MP2's correlation extrapolated from triple and quadruple zeta (both by PySCF), and Psi4's DLPNO-CCSD(T) less its local MP2 in triple zeta, with its normal cut-offs, but for a tight one on pairs and looser ones on triples. The bases are jun-cc-pV(n+d)Z for H, B to F and Al to Cl, cc-pwCVnZ for the d block, and aug-cc-pwCVnZ less its highest diffuse shell for the heavier p block, with core potentials from Cu on. The d block's outer cores and the heavier p block's d shells are correlated, and other cores are frozen. On 14 small reactions of ours, the local approximation was 0.014 eV (0.6% of their mean size) from canonical CCSD(T) on average, and at most 0.04 eV (3%), and bound every complex a little too weakly.", "water": "With outer waters, a water molecule's chemical potential is the step from (H₂O)₁₂ to (H₂O)₁₃, by the means of about 16 searches of each. Without them, it's that of one molecule in the continuum, at 55.34 mol/L.", "properties": "Charges, spins and Wiberg's bond orders are of ωB97M-V's orbitals in SMD, in intrinsic atomic orbitals that are built on the free atoms' Hartree–Fock orbitals. The frontier levels are that calculation's too, where the lowest empty one is often a diffuse state, and the dipole is about the centre of mass.", "tests": "Of 464 species that were searched again with twice the starts, 13 came out over 14 kJ/mol lower with outer waters, which is 2.5 powers of ten in a constant, and 13 as much higher. The largest fall was 25 kJ/mol. Of 925 searches of outer waters on ions that had several, 1 ended over 25 kJ/mol above their middle one, or the lower of two. Such a stray is left out, but wouldn't be noticed in a complex with a ligand, which nearly always has only one. In 189 reactions with no outer waters, ωB97M-V/def2-QZVPPD was 2.9 kJ/mol from the main method on average (4.2% of their free energies' mean size). In 189 reactions with no outer waters, ωB97M-V by Psi4 was 0.9 kJ/mol from the main method on average (1.3% of their free energies' mean size).", "runs": "The runs below include those on rival forms, whose warnings needn't apply to the forms that are used."}, "doubts": ["Some of these results are doubtful; see the notes after them."], "results": [{"model": "with 12 outer waters", "equation": "[Ru(H₂O)₆]²⁺ + C₃H₄N₂ ⇌ [Ru(C₃H₄N₂)(H₂O)₅]²⁺ + H₂O", "known_error": "Against 553 binding constants that were measured, or follow from measured constants, ωB97M-V's values with 12 outer waters were 2.5 powers of ten off on average (50% of their mean size), with a mean error of +1.8. The other methods' average misses were: PBE0-D3(BJ) 3.3, r²SCAN-D4 2.9, CCSD(T) 2.5 (on 131). Between like-charged cases that differ only in the ion or the ligand, the 2741 changes were off by 67% of their measured mean size, and 92% of the 1754 of a power of ten or more had the right sign. Within one oxidation state, the 2708 changes were off by 67% of their measured mean size, and 92% of the 1736 of a power of ten or more had the right sign. The check of ωB97M-V, whose marks were 2 powers of ten, 50% and 85%, was missed. For the 270 with a ligand that we class, like this one, as binding by one donor, the mean error was +0.3, with a standard deviation of 1.9. For the 78 with this case's charges, the mean error was +2.4, with a standard deviation of 1.8. For the 24 with this ligand, the mean error was +1.0, with a standard deviation of 1.2. Too few have this ion to give an error for those.", "scatter": "Independent searches of one solute's outer waters scatter by about 6 kJ/mol, which here is a standard deviation of about 1.3 in the value.", "log₁₀ K of binding": {"ωB97M-V": 9.8, "PBE0-D3(BJ)": 10.9, "r²SCAN-D4": 11.1, "CCSD(T)": 10.7}, "agreement": "The 4 methods agree in sign, and span 1.3, or 13% of ωB97M-V's value. They share the structures and the model of the water, whose errors aren't in that spread."}, {"model": "with no outer waters", "equation": "[Ru(H₂O)₆]²⁺ + C₃H₄N₂ ⇌ [Ru(C₃H₄N₂)(H₂O)₅]²⁺ + H₂O", "known_error": "Against 553 binding constants that were measured, or follow from measured constants, ωB97M-V's values with no outer waters were 9.3 powers of ten off on average (185% of their mean size), with a mean error of +9.3. The other methods' average misses were: PBE0-D3(BJ) 10.0, r²SCAN-D4 10.1, LC-ωPBE-D3(BJ) 10.4, CCSD(T) 9.1 (on 188). Between like-charged cases that differ only in the ion or the ligand, the 2741 changes were off by 121% of their measured mean size, and 93% of the 1754 of a power of ten or more had the right sign. Within one oxidation state, the 2708 changes were off by 120% of their measured mean size, and 93% of the 1736 of a power of ten or more had the right sign. The check of ωB97M-V, whose marks were 2 powers of ten, 50% and 85%, was missed. For the 270 with a ligand that we class, like this one, as binding by one donor, the mean error was +6.9, with a standard deviation of 5.1. For the 78 with this case's charges, the mean error was +4.3, with a standard deviation of 3.5. For the 24 with this ligand, the mean error was +1.2, with a standard deviation of 1.1. Too few have this ion to give an error for those.", "log₁₀ K of binding": {"ωB97M-V": 9.2, "PBE0-D3(BJ)": 11.2, "r²SCAN-D4": 11.5, "LC-ωPBE-D3(BJ)": 10.8, "CCSD(T)": 10.2}, "agreement": "The 5 methods agree in sign, and span 2.3, or 25% of ωB97M-V's value. They share the structures and the model of the water, whose errors aren't in that spread.", "in_another_continuum": {"ωB97M-V in C-PCM": 10.0}}], "free_energy's_parts_kJ_per_mol": {"ωB97M-V energy in a vacuum": -158.5, "ωB97M-V SMD solvation": 88.5, "B3LYP-D4 nuclear motion, with spin and symmetry": 17.6, "total with no outer waters": -52.5, "ωB97M-V change to the model with outer waters": -3.2, "total with 12 outer waters": -55.7}, "species": [{"species": "[Ru(H₂O)₆]²⁺", "spin": "singlet", "spins_tried": ["singlet"], "coordination_number": 6, "shape": "octahedral", "bonds_to_the_centre": [{"donor": "H₂O", "B3LYP-D4_lengths_Å": [2.135, 2.136, 2.136, 2.136, 2.136, 2.136], "ωB97M-V_bond_orders": [0.29, 0.29, 0.29, 0.29, 0.29, 0.29]}], "ωB97M-V_charges_e": {"Ru": 0.95, "H₂O, on average": 0.18}, "most_positive_proton": {"on": "O", "ωB97M-V_charge_e": 0.436, "B3LYP-D4_bond_length_Å": 0.972}, "ωB97M-V_levels_eV": {"highest filled": -8.436, "lowest empty": 0.302}, "ωB97M-V_dipole_D": 0.05, "ωB97M-V_SMD_solvation_energy_kJ_per_mol": -910.0, "CCSD_T1_diagnostic": 0.0131, "B3LYP-D4_zero_point_energy_kJ_per_mol": 397.6, "B3LYP-D4_symmetric_stretch_of_the_bonds_to_the_centre_cm⁻¹": 395, "symmetry_number": 24, "searched": {"relaxations by the learned potential": 264, "constitutions ranked by DFT": 4, "forms that DFT began to relax": 5}, "its_clusters_with_outer_waters": [{"hydrogen_bonds_given_to_the_outer_waters": 12, "hydrogen_bonds_taken_from_them": 4, "ωB97M-V_charge_on_them_e": 0.64, "B3LYP-D4_bonds_to_the_centre_Å": {"H₂O": [2.15, 2.151, 2.154, 2.156, 2.156, 2.159]}, "ωB97M-V_chemical_potential_less_that_with_no_outer_waters_kJ_per_mol": -32.8}, {"hydrogen_bonds_given_to_the_outer_waters": 12, "hydrogen_bonds_taken_from_them": 5, "ωB97M-V_charge_on_them_e": 0.59, "B3LYP-D4_bonds_to_the_centre_Å": {"H₂O": [2.145, 2.152, 2.152, 2.159, 2.161, 2.165]}, "ωB97M-V_chemical_potential_less_that_with_no_outer_waters_kJ_per_mol": -34.3}, {"hydrogen_bonds_given_to_the_outer_waters": 12, "hydrogen_bonds_taken_from_them": 5, "ωB97M-V_charge_on_them_e": 0.61, "B3LYP-D4_bonds_to_the_centre_Å": {"H₂O": [2.147, 2.152, 2.154, 2.155, 2.155, 2.16]}, "ωB97M-V_chemical_potential_less_that_with_no_outer_waters_kJ_per_mol": -34.3}]}, {"species": "C₃H₄N₂", "spin": "singlet", "the_ligands'_movable_protons_are_on": {"ring N": 1}, "most_positive_proton": {"on": "N", "ωB97M-V_charge_e": 0.364, "B3LYP-D4_bond_length_Å": 1.018}, "ωB97M-V_most_negative_donor's_charge_e": -0.49, "ωB97M-V_levels_eV": {"highest filled": -8.855, "lowest empty": 1.302}, "ωB97M-V_dipole_D": 5.42, "ωB97M-V_SMD_solvation_energy_kJ_per_mol": -39.2, "CCSD_T1_diagnostic": 0.0121, "B3LYP-D4_zero_point_energy_kJ_per_mol": 186.9, "symmetry_number": 1, "searched": {"relaxations by the learned potential": 132, "constitutions ranked by DFT": 1, "forms that DFT began to relax": 1}, "its_clusters_with_outer_waters": [{"hydrogen_bonds_given_to_the_outer_waters": 1, "hydrogen_bonds_taken_from_them": 1, "ωB97M-V_charge_on_them_e": -0.06, "ωB97M-V_chemical_potential_less_that_with_no_outer_waters_kJ_per_mol": 12.3}, {"hydrogen_bonds_given_to_the_outer_waters": 1, "hydrogen_bonds_taken_from_them": 2, "ωB97M-V_charge_on_them_e": -0.07, "ωB97M-V_chemical_potential_less_that_with_no_outer_waters_kJ_per_mol": 14.3}, {"hydrogen_bonds_given_to_the_outer_waters": 1, "hydrogen_bonds_taken_from_them": 2, "ωB97M-V_charge_on_them_e": -0.08, "ωB97M-V_chemical_potential_less_that_with_no_outer_waters_kJ_per_mol": 11.4}]}, {"species": "[Ru(C₃H₄N₂)(H₂O)₅]²⁺", "spin": "singlet", "spins_tried": ["singlet"], "coordination_number": 6, "shape": "octahedral", "opposite_each_other": ["H₂O and H₂O", "H₂O and H₂O", "H₂O and ring N of C₃H₄N₂"], "bonds_to_the_centre": [{"donor": "ring N of C₃H₄N₂", "B3LYP-D4_lengths_Å": [2.039], "ωB97M-V_bond_orders": [0.47]}, {"donor": "H₂O", "B3LYP-D4_lengths_Å": [2.138, 2.139, 2.141, 2.142, 2.187], "ωB97M-V_bond_orders": [0.29, 0.29, 0.29, 0.29, 0.23]}], "ωB97M-V_charges_e": {"Ru": 0.9, "C₃H₄N₂": 0.26, "H₂O, on average": 0.17}, "the_ligands'_movable_protons_are_on": {"ring N": 1}, "most_positive_proton": {"on": "O", "ωB97M-V_charge_e": 0.435, "B3LYP-D4_bond_length_Å": 0.972}, "ωB97M-V_levels_eV": {"highest filled": -8.126, "lowest empty": 0.404}, "ωB97M-V_dipole_D": 7.03, "ωB97M-V_SMD_solvation_energy_kJ_per_mol": -829.9, "CCSD_T1_diagnostic": 0.0137, "B3LYP-D4_zero_point_energy_kJ_per_mol": 525.6, "symmetry_number": 4, "searched": {"relaxations by the learned potential": 528, "constitutions ranked by DFT": 11, "forms that DFT began to relax": 5}, "B3LYP-D4_harmonic_wavenumbers_cm⁻¹": "41i 53 78 89 94 102 113 128 131 132 138 171 173 175 189 250 259 278 353 376 386 389 396 513 547 556 561 571 596 647 655 678 693 705 715 735 752 833 880 930 966 1076 1098 1138 1193 1278 1373 1460 1532 1579 1589 1594 1598 1603 1608 3268 3287 3291 3600 3729 3732 3733 3734 3740 3800 3800 3802 3804 3811", "B3LYP-D4_atoms_Å": "Ru 0.000 0.000 0.000; C 0.081 -4.055 -1.202; C 0.167 -2.707 -1.448; N -0.014 -2.023 -0.257; C -0.208 -2.939 0.688; N -0.156 -4.176 0.146; H 0.165 -4.918 -1.857; H 0.346 -2.188 -2.386; H -0.380 -2.744 1.744; O -1.797 -0.129 1.150; O 0.046 2.172 0.249; O -1.082 0.245 -1.832; O 1.857 0.181 -1.051; O 1.116 -0.236 1.809; H -0.274 -5.048 0.659; H -2.326 0.686 1.130; H -2.404 -0.832 0.861; H -0.777 2.624 0.001; H 0.224 2.459 1.160; H -1.543 1.098 -1.902; H -1.769 -0.426 -1.981; H 1.953 1.038 -1.500; H 2.004 -0.484 -1.745; H 0.673 0.137 2.590; H 1.989 0.190 1.783", "its_clusters_with_outer_waters": [{"hydrogen_bonds_given_to_the_outer_waters": 11, "hydrogen_bonds_taken_from_them": 3, "ωB97M-V_charge_on_them_e": 0.61, "B3LYP-D4_bonds_to_the_centre_Å": {"ring N of C₃H₄N₂": [2.036], "H₂O": [2.142, 2.152, 2.156, 2.159, 2.214]}, "ωB97M-V_chemical_potential_less_that_with_no_outer_waters_kJ_per_mol": -33.4}], "the_first_cluster's_B3LYP-D4_atoms_Å": "Ru 0.000 0.000 0.000; C 0.979 -3.818 -1.534; C 0.769 -2.466 -1.669; N 0.449 -1.939 -0.429; C 0.476 -2.953 0.433; N 0.790 -4.103 -0.203; H 1.246 -4.582 -2.258; H 0.826 -1.844 -2.557; H 0.270 -2.886 1.498; O -1.623 -0.647 1.257; O -0.477 2.116 0.447; O -1.348 0.089 -1.684; O 1.650 0.641 -1.231; O 1.361 -0.089 1.652; H 0.874 -5.032 0.242; H -2.353 0.020 1.340; H -2.062 -1.493 0.970; H -1.289 2.354 -0.056; H -0.716 2.248 1.400; H -2.042 0.775 -1.523; H -1.812 -0.764 -1.867; H 1.872 1.580 -1.037; H 1.379 0.631 -2.181; H 0.869 -0.103 2.507; H 2.003 0.665 1.711; O 1.874 3.210 -0.276; H 0.935 3.044 -0.014; H 1.903 4.075 -0.710; O -2.412 -2.376 -2.205; H -3.103 -2.489 -2.877; H -1.651 -2.888 -2.525; O 1.048 -6.694 0.966; H 1.590 -6.715 1.770; H 0.205 -7.093 1.233; O -5.846 0.704 2.873; H -5.920 -0.235 3.105; H -5.976 1.172 3.713; O -0.459 -1.798 5.902; H 0.004 -2.639 5.760; H -1.338 -2.057 6.223; O 0.473 0.512 -3.691; H -0.326 0.419 -3.121; H 0.370 1.364 -4.141; O -1.285 2.309 3.025; H -1.059 3.046 3.612; H -0.947 1.485 3.457; O 3.177 1.927 1.746; H 3.161 2.423 2.578; H 2.807 2.541 1.069; O -0.442 -0.180 3.674; H -0.997 -0.571 2.962; H -0.484 -0.781 4.453; O -3.471 1.304 1.632; H -2.893 1.800 2.251; H -4.307 1.097 2.114; O -2.899 2.129 -0.854; H -3.474 2.777 -1.287; H -3.320 1.891 0.010; O -2.883 -2.883 0.460; H -2.758 -2.816 -0.515; H -2.383 -3.671 0.725"}], "notes_on_the_results": {"doubts": ["[Ru(H₂O)₆]²⁺: In a cluster with outer waters: It has an imaginary wavenumber of 140i cm⁻¹, which was counted as real, so it may not be a minimum."]}, "run_times": ["a search by a learned potential (OrbMol-v2, with a cheap continuum), with single points by B3LYP-D4 in C-PCM water in PySCF, 4 runs (3 to 25 atoms): 18 to 421 s each on 8 vCPUs (AMD EPYC).", "relaxation of the likeliest forms by B3LYP-D4 in C-PCM water, in PySCF, 2 runs (19 to 25 atoms): 277 to 808 s each on 8 vCPUs (AMD EPYC).", "a search by a learned potential (OrbMol-v2, with a cheap continuum), with single points and forces by B3LYP-D4 in C-PCM water in PySCF, 3 runs (19 to 25 atoms): 185 to 497 s each on 8 vCPUs (AMD EPYC).", "relaxation of the likeliest forms by B3LYP-D4 in C-PCM water, in PySCF, 2 runs (3 to 9 atoms): 17 to 33 s each on 4 vCPUs (AMD EPYC).", "vibrations by B3LYP-D4 in C-PCM water, in PySCF, 2 runs (3 to 9 atoms): 5 to 77 s each on 4 vCPUs (AMD EPYC).", "def2-TZVPD single points in PySCF, in four functionals in SMD water, and in ωB97M-V also in C-PCM and a vacuum, 9 runs (3 to 25 atoms): 11 to 2,027 s each on 4 vCPUs (AMD EPYC, Intel Xeon).", "vibrations by B3LYP-D4 in C-PCM water, in PySCF, 2 runs (19 to 25 atoms): 309 to 772 s each on 16 vCPUs (AMD EPYC, Intel Xeon).", "a search of outer waters by a learned potential (OrbMol-v2, with a cheap continuum), 7 runs (45 to 61 atoms): 758 to 1,328 s each on 32 vCPUs (AMD EPYC).", "relaxation with outer waters by B3LYP-D4 in C-PCM water, in PySCF, 7 runs (45 to 61 atoms): 362 to 887 s each on 16 vCPUs (AMD EPYC, Intel Xeon).", "vibrations with outer waters by B3LYP-D4 in C-PCM water, in PySCF, 12 runs (45 to 61 atoms): 1,220 to 2,598 s each on 32 vCPUs (AMD EPYC, Intel Xeon).", "def2-TZVPD single points in PySCF, in three functionals in SMD water, 6 runs (45 to 55 atoms): 519 to 1,195 s each on 16 vCPUs (AMD EPYC, Intel Xeon).", "def2-TZVPD single points in PySCF, in three functionals in SMD water (61 atoms): 1,833 s on 32 vCPUs (AMD EPYC)."]}